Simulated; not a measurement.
{"formula": "CeRh2Si2", "space_group": "I4/mmm", "property": "magnetic ground state among collinear orders", "method": {"name": "r²SCAN", "program": "dft", "known_error": "On compounds of Ce, Yb and the actinides in our tests, it told rightly whether a magnet has a net moment or is an antiferromagnet in 29 of 41, and gave moments to 30 of 43 that have no magnetic order."}, "notes": ["The moments are spins alone, and a site's is that within a sphere whose radius is about 0.4 of its atom's shortest bond.", "r²SCAN leaves the 4f electron of trivalent Ce at the Fermi level, which can make an insulator a metal. A partly filled 4f shell has several states in r²SCAN, and a calculation can end in one that is up to 0.1 eV per atom above the lowest.", "r²SCAN can give a metal moments that are too large, or that the real one lacks, and can choose the wrong order.", "The moment on Ce is the spin alone, without the orbital moment, which opposes the spin and is usually larger."], "caution": "Some of these results are doubtful; see the notes after them.", "values": {"magnetic_order": "antiferromagnetic", "kind_of_order_is_decided_in_this_method": true, "net_moment_μB_per_formula_unit": 0.0, "site_moments_μB": {"Ce": [0.81, -0.81]}, "list_of_orders": [{"order": "the ground state's order (spins opposed in none of the Ce–Ce pairs at 4.09 Å, none at 5.79 Å and all at 5.81 Å)", "energy_meV_per_magnetic_atom": -12.7}, {"order": "spins opposed in half of the Ce–Ce pairs at 4.09 Å, all at 5.79 Å and half at 5.81 Å", "energy_meV_per_magnetic_atom": -10.0}, {"order": "spins opposed in all of the Ce–Ce pairs at 4.09 Å, none at 5.79 Å and half at 5.81 Å", "energy_meV_per_magnetic_atom": -8.5}, {"order": "parallel spins", "energy_meV_per_magnetic_atom": 0}]}, "structure": {"cell": {"a": 4.091, "c": 10.087}, "sites": [["Ce", "2a", 0, 0, 0], ["Rh", "4d", 0, 0.5, 0.25], ["Si", "4e", 0, 0, 0.3758]], "relaxed_in": "r²SCAN", "starting_structure": "a calculated one from the Materials Project"}, "measured": ["The measured magnetic order is antiferromagnetic, with k = (1/2, 1/2, 0) and (1/2, 1/2, 1/2), by neutron diffraction, on a single crystal, at low temperature (Saito et al., arXiv:2306.11284, 2023).", "The measured ordered moment of its Ce atoms is about 1.4 μB (quoted by Patil et al., Nature Communications, 2016). In Ce the orbital moment opposes the spin and is often the larger, so the measured moment can't be compared with a calculated spin, and any nearness of the two is chance.", "A real order can be non-collinear, or repeat over a longer distance than any of the few arrangements that are calculated.", "An ordered moment that is measured by neutrons includes the orbital part, and in an antiferromagnet is lowered by zero-point fluctuations of the spins, while a calculated one is the spin within a sphere."], "ground_state": {"method": "r²SCAN", "program": "dft", "energy_above_hull_meV_per_atom": 0}, "notes_on_the_results": {"notes": ["By their coarse meshes of k-points, the list's energies can be several meV off.", "Learned potentials relaxed some other structures of this formula and put them higher, and DFT didn't calculate them, so one may still be lower.", "Spins are parallel out to 5.79 Å, and opposed in all of the Ce–Ce pairs at 5.81 Å and in none at 8.18 Å. The spins form alternating (001) layers, 5.0 Å apart.", "This is the lowest state found from five collinear starts. The list's distances and energies, per Ce, are from rougher runs with fewer k-points, on the structure relaxed from parallel spins. With the full k-points, and relaxed only where that promised a gain, this state lies 13.8 meV per Ce below parallel spins. Relaxing this order promised next to no gain, so its structure is the one to which the parallel start relaxed. The list leaves out the state without moments, which lies at +82."]}}